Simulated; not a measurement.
{"formula": "SiOCl2", "space_group": "P-1", "property": "electric field gradients and quadrupole couplings", "method": {"name": "r²SCAN+rVV10", "program": "dft", "known_error": "In our tests on 74 crystals, 83 quadrupole couplings of various elements lay typically 10% from the measured ones, and within 25% four times in five, though small ones can be far off."}, "notes": ["The gradients are for atoms at rest. Vzz is the tensor's principal value of largest size. A coupling is the size of eQVzz/h, for the isotope's tabulated quadrupole moment Q (Stone, IAEA, INDC(NDS)-0833, 2021). A site's number counts its element's sites in the structure's order.", "The remaining notes are on the crystal's structure and ground state.", "A real form can lie above another if it is made at high pressure or temperature. DFT can also misrank two forms, as r²SCAN puts rutile above anatase, and hcp Co above bcc.", "In a crystal of molecules, the gap in r²SCAN+rVV10 was typically 35 to 45% narrower than by G₀W₀ in our tests."], "caution": "Some of these results are doubtful; see the notes after them.", "values": {"sites": {"Si1": {"Vzz_1e21_V_per_m2": -1.15, "asymmetry": 0.72}, "Si2": {"Vzz_1e21_V_per_m2": -1.09, "asymmetry": 0.63}, "Si3": {"Vzz_1e21_V_per_m2": -1.15, "asymmetry": 0.87}, "O1": {"Vzz_1e21_V_per_m2": 8.96, "asymmetry": 0.2, "isotope": "17O", "quadrupole_coupling_size_MHz": 5.55, "highest_NQR_line_MHz": 1.65}, "O2": {"Vzz_1e21_V_per_m2": 8.98, "asymmetry": 0.18, "isotope": "17O", "quadrupole_coupling_size_MHz": 5.56, "highest_NQR_line_MHz": 1.66}, "O3": {"Vzz_1e21_V_per_m2": 9.01, "asymmetry": 0.17, "isotope": "17O", "quadrupole_coupling_size_MHz": 5.58, "highest_NQR_line_MHz": 1.66}, "Cl1": {"Vzz_1e21_V_per_m2": 20.0, "asymmetry": 0.01, "Vzz_axis": "towards a neighbouring Si", "isotope": "35Cl", "quadrupole_coupling_size_MHz": 39.5, "highest_NQR_line_MHz": 19.7}, "Cl2": {"Vzz_1e21_V_per_m2": 19.9, "asymmetry": 0.02, "Vzz_axis": "towards a neighbouring Si", "isotope": "35Cl", "quadrupole_coupling_size_MHz": 39.3, "highest_NQR_line_MHz": 19.6}, "Cl3": {"Vzz_1e21_V_per_m2": 19.9, "asymmetry": 0.01, "Vzz_axis": "towards a neighbouring Si", "isotope": "35Cl", "quadrupole_coupling_size_MHz": 39.2, "highest_NQR_line_MHz": 19.6}, "Cl4": {"Vzz_1e21_V_per_m2": 20.0, "asymmetry": 0.0, "Vzz_axis": "towards a neighbouring Si", "isotope": "35Cl", "quadrupole_coupling_size_MHz": 39.4, "highest_NQR_line_MHz": 19.7}, "Cl5": {"Vzz_1e21_V_per_m2": 19.8, "asymmetry": 0.02, "Vzz_axis": "towards a neighbouring Si", "isotope": "35Cl", "quadrupole_coupling_size_MHz": 39.2, "highest_NQR_line_MHz": 19.6}, "Cl6": {"Vzz_1e21_V_per_m2": 20.1, "asymmetry": 0.02, "Vzz_axis": "towards a neighbouring Si", "isotope": "35Cl", "quadrupole_coupling_size_MHz": 39.7, "highest_NQR_line_MHz": 19.9}}}, "structure": {"cell": {"a": 6.316, "b": 8.544, "c": 10.987, "alpha": 78.05, "beta": 78.21, "gamma": 73.6}, "sites": [["Si", "2i", 0.0115, 0.4952, 0.2995], ["Si", "2i", 0.0194, 0.7277, 0.0577], ["Si", "2i", 0.0638, 0.8328, 0.2909], ["O", "2i", 0.0183, 0.5515, 0.1485], ["O", "2i", 0.0395, 0.8553, 0.1435], ["O", "2i", 0.0397, 0.6484, 0.3561], ["Cl", "2i", 0.1788, -0.0035, 0.6246], ["Cl", "2i", 0.263, 0.2945, 0.3349], ["Cl", "2i", 0.2671, 0.1845, 0.015], ["Cl", "2i", 0.2828, 0.5564, 0.6209], ["Cl", "2i", 0.283, 0.6977, 0.9187], ["Cl", "2i", 0.3649, 0.8584, 0.3061]], "relaxed_in": "r²SCAN+rVV10", "starting_structure": "a measured one from the Crystallography Open Database"}, "ground_state": {"method": "r²SCAN+rVV10", "program": "dft", "energy_above_hull_meV_per_atom": 38, "magnetic_order": "none"}, "notes_on_the_results": {"notes": ["By Löwdin's projections, Cl1's p orbital along the axis of Vzz holds 1.56 electrons, and the two across it 1.90 each on average; Cl4's p orbital along the axis of Vzz holds 1.56 electrons, and the two across it 1.90 each on average; Cl6's p orbital along the axis of Vzz holds 1.56 electrons, and the two across it 1.90 each on average. These counts move charge from anions to cations, so they compare only between sites with like neighbours, and to about 0.03 electron. In our tests such counts followed large changes of a gradient, but not always those of about 10%.", "Where the asymmetry is near 1, Vzz's sign and axis say little.", "The remaining notes are on the crystal's structure and ground state.", "Another structure of this formula, a measured one (COD 7028093) in space group P-1 too, made of separate Si₄O₄Cl₈ molecules, lies 22 meV per atom below the crystal."]}, "run_times": {"this_property": ["r²SCAN+rVV10 single point with electric field gradients (24 atoms, 72 k-points): 14 s on 16 vCPUs (AMD EPYC).", "r²SCAN+rVV10 single point (24 atoms, 72 k-points): 26 s on 16 vCPUs (AMD EPYC).", "Together these used 11 vCPU-minutes."]}}